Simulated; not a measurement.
{"formula": "AgCdInS3", "space_group": "Cm", "property": "point defect", "of": {"defect": "Mn on In's site"}, "method": {"name": "r²SCAN+rVV10 supercell at one k-point, searched from several starting structures in PBEsol, corrected for its size, and set against HSE06's band edges", "program": "VASP 6.6.1, with our DFT code for the band edges and the permittivity, and pydefect 0.10.1 for the correction", "known_error": "Twenty-nine levels of Ti to Cu, nearly all in tetrahedral semiconductors, were 0.2 eV from measured ones on average, but both in gaps of over 3.5 eV were 0.8 too high; formation energies were 0.5 eV off for Schottky and Frenkel pairs, nearly all in halides, and a like calculation of neutral oxygen vacancies was 0.8 eV off."}, "notes": ["Charges from +4 to −2 were calculated, in a supercell of 48 atoms whose images lie 10.0 Å apart. There, at one mean-value k-point, away from Γ, VASP relaxed 40 defect structures with PBEsol, and then, with r²SCAN+rVV10, the best at each charge that the defect held. A relaxation stops, often at its first step in the second functional, once it is predicted to gain under 4 meV more in the first or 8 meV in the second, and that gain is counted. One that runs out of steps may have up to 50 meV left. The size correction (after Kumagai and Oba) uses a static permittivity of 9.2 to 10.3 by axis.", "Where Mn has a partly filled d or f shell, its levels are less sure, since r²SCAN misplaces such a shell.", "Only the nearest neighbours are listed, so longer bonds may be left out.", "The remaining notes are on the crystal's structure and ground state.", "r²SCAN+rVV10 puts Cu's and Ag's filled d levels too high, so such a compound's gap is typically 0.6 to 1.1 eV too narrow, and can close."], "caution": "Some of these results are doubtful; see the notes after them.", "structure": {"cell": {"a": 13.647, "b": 4.076, "c": 5.87, "beta": 115.59}, "sites": [["Ag", "2a", 0, 0, 0], ["Cd", "2a", 0.3358, 0, 0.3373], ["In", "2a", 0.6627, 0, 0.6511], ["S", "2a", 0.167, 0, 0.9073], ["S", "2a", 0.5004, 0, 0.2547], ["S", "2a", 0.829, 0, 0.5848]], "relaxed_in": "r²SCAN+rVV10", "starting_structure": "a calculated one, made by putting other elements into a structure from the Materials Project or the Crystallography Open Database and relaxing it with the learned potential PET-OMat"}, "values": {"host_band_gap_eV": 1.25, "stable_charges": [0, -1], "transition_levels": [{"charges": "0/-1", "above_valence_band_eV": 0.39, "below_conduction_band_eV": 0.86}], "formation_energy_with_fermi_level_at_valence_band_top_eV": {"0": 0.68, "-1": 1.07}, "formation_energy_with_fermi_level_in_mid_gap_eV": 0.45, "growth_for_these_energies": {"favours_the_defect": "most", "chemical_potentials_from_elements_at_0_K_eV": {"Mn": -1.97, "In": -1.72}, "in_equilibrium_with": ["the phases into which the crystal would decompose, in its place", "solid Ag₂S from the Materials Project", "solid CdS from the Materials Project", "solid CdIn₂S₄ from the Materials Project", "solid MnS from the Materials Project", "solid AgMn₂S₄ (structure by analogy)"]}, "unpaired_electrons": {"0": 4, "-1": 5}, "capture_of_a_carrier": {"charge_before": 0, "captures": "electron", "zero_phonon_line_eV": 0.86, "relaxation_energy_eV": null, "mean_phonon_energy_meV": null, "huang_rhys_factor": null, "classical_barrier_to_nonradiative_capture_eV": null, "emission_peak_if_radiative_eV": null, "emission_width_at_300_K_eV": null}}, "ground_state": {"method": "r²SCAN+rVV10", "program": "our DFT code", "energy_above_hull_meV_per_atom": 20, "magnetic_order": "none"}, "notes_on_the_results": {"notes": ["Aligned by the mean electrostatic potential, HSE06's valence-band top lies 0.46 eV below r²SCAN+rVV10's, and its conduction-band bottom 0.24 eV above r²SCAN+rVV10's, whose gap is 0.55 eV with the supercell's settings. Unless it is said below, a deep level stays put while those edges move, so its depth changes by that edge's shift.", "At a charge of 0, with four unpaired electrons and 92% of the atoms' spin on one Mn, it has 4 S at 2.26 to 2.38 Å, where In had 4 S at 2.42 to 2.52 Å. At a charge of −1, with five unpaired electrons and 96% of the atoms' spin on one Mn, it has 4 S at 2.34 to 2.44 Å, where In had 4 S at 2.42 to 2.52 Å.", "These energies put the crystal 20 meV per atom above its competing phases of other formulas, which is within the functional's error, so it is taken as level with them, which narrows the chemical potentials' range or fixes them.", "At a charge of 0 the defect can capture an electron from the conduction-band bottom, which frees 0.86 eV. The energy that the atoms then give to phonons is too sensitive to the small forces that were left on the initial structure, so it isn't given, and nor is what follows from it. Any error in HSE06's gap passes into these energies. Transitions within Mn's own d or f shells weren't calculated.", "These numbers aren't settled, and are only for information. With the Fermi level at the valence-band top, the formation energy came out at 3.76 eV at a charge of +4.", "With the Fermi level at the valence-band top, the formation energy is 2.48 eV at a charge of +2. By these runs that charge is never stable, and in a larger cell the defect may not keep it.", "Elemental Mn is taken as antiferromagnetic, body-centred cubic δ-Mn. That came out below α-Mn, the real form at room temperature, in the collinear magnetic orders that we calculated. With the Fermi level less than 0.18 eV below the conduction-band bottom its energy is below zero, so it would form until it had pushed the Fermi level back."]}, "run_times": {"this_property": ["Our DFT code, r²SCAN single point, 2 runs (6 atoms): 6 s (64 k-points) and 18 s (243 k-points) on 4 vCPUs (Intel Xeon).", "Our DFT code, r²SCAN single point with band energies, 2 runs (6 atoms, 144 k-points): 10 s (bands at 10 k-points) and 29 s (bands at 283 k-points) on 4 vCPUs (Intel Xeon).", "Our DFT code, HSE06 single point with band energies (6 atoms, 135 k-points, bands at 1 k-point): 2.4 min on 16 vCPUs (Intel Xeon).", "Our DFT code, r²SCAN single point with band energies (6 atoms, 135 k-points, bands at 4 k-points): 5 s on 4 vCPUs (Intel Xeon 6975P-C).", "Our DFT code, r²SCAN DFPT Γ-point phonons, permittivity and Born charges with their ground state (6 atoms, 243 k-points, further k-points of its own for the field's response): 7 s on one H100 GPU.", "pydefect, finite-size charge corrections, 43 runs: 1 to 3 s each on 4 vCPUs, summing to 98 s.", "Its runs, timed or not, include those on the perfect crystal, and any on an element, but not those behind its hull of competing phases."]}}